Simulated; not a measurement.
{"formula": "WCl6", "space_group": "R-3", "property": "a calculation that gave no result", "of": "the cohesive energy, and the share of it that comes from correlation", "method": {"name": "AFQMC on cohesion, starting from the crystal as relaxed in r²SCAN+rVV10", "program": "Our DFT code; VASP 6.6.1", "in_general": "Auxiliary-field quantum Monte Carlo (AFQMC), without a constraint, in a supercell of up to 168 electrons, carried to the infinite crystal by Hartree–Fock and the random-phase approximation (RPA). It leaves out vibrations and spin–orbit coupling. Our DFT code does the random walk, with harder atomic datasets than a ground state's, at their own cutoff. VASP gives Hartree–Fock and the RPA. Our own scripts choose the supercells, extrapolate in the basis and the k-mesh, and add the parts."}, "notes": ["Its times may leave out other runs that it had begun."], "structure": {"cell": {"a": 6.054, "c": 16.627}, "sites": [["W", "3a", 0, 0, 0], ["Cl", "18f", 0.0042, 0.3112, 0.0796]], "relaxed_in": "r²SCAN+rVV10", "starting_structure": "a measured one from the Crystallography Open Database"}, "notes_on_the_results": {"notes": ["Our DFT code calculated the energy by auxiliary-field quantum Monte Carlo (AFQMC) for the structure that r²SCAN+rVV10 relaxed, in a supercell of 7 atoms at one k-point, with a basis made from PBEsol's orbitals. VASP carried it to the infinite crystal by the random-phase approximation (RPA) on Hartree–Fock orbitals. There is no value, since the walk, which has no constraint, lost its mean phase in this supercell, so that its energy may be off by more than its error. Its energies give a cohesive energy of 3.33 ± 0.10 eV per atom, which is too unsure to count as a value. On the same structure, Hartree–Fock gives 1.43 eV per atom, and with the RPA's correlation on its orbitals it gives 2.82."]}, "run_times": {"this_calculation": ["Our DFT code, PBEsol ground state (7 atoms, 3×3×3 k-mesh): 2 s on 4 vCPUs (AMD EPYC).", "Our DFT code, free-projection AFQMC energy with its PBEsol orbitals (7 atoms, 1 k-point, 48 correlated electrons, 156 orbitals, statistical error of 1.8 meV per atom): 10 min on 16 vCPUs (Intel Xeon).", "Our DFT code, free-projection AFQMC energy with its PBEsol orbitals (7 atoms, 1 k-point, 48 correlated electrons, 288 orbitals, statistical error of 2.3 meV per atom): 12 min on 32 vCPUs (AMD EPYC)."]}}